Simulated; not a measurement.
{"formula": "KSn2Cl5", "space_group": "I4/mcm", "property": "spin–orbit splittings at the band edges", "method": {"name": "r²SCAN with spin–orbit coupling", "program": "dft", "known_error": "In our tests on 11 semiconductors with no atom heavier than tellurium, r²SCAN's split-off energies were typically 5% under the measured ones (in Carrier and Wei, arXiv:cond-mat/0403409), while its gaps are usually too narrow, and its spin splittings have had only one test against measurement (Sakano et al., arXiv:1205.3005)."}, "notes": ["The bands, and so the gap, were made self-consistent with spin–orbit coupling, with no atom moved.", "The crystal has an inversion, which with time reversal keeps every level twofold, so no band's spins are split.", "Coordinates of k are in the reciprocal axes of the conventional cell.", "The remaining notes are on the crystal's structure and ground state.", "The gap of a halide in r²SCAN+rVV10 is typically 25 to 35% too narrow, by our tests."], "values": {"r²SCAN_gap_without_the_coupling_eV": 3.18, "r²SCAN_gap_with_the_coupling_eV": 3.13, "valence_top_at": "near k = (0.67, 0.33, 0)", "conduction_bottom_at": "zone-boundary point k = (0, 0, 1)", "valence_spin_splitting_meV": 0, "valence_spin_splitting_coefficient_α_eV_Å": 0, "conduction_spin_splitting_meV": 0, "conduction_spin_splitting_coefficient_α_eV_Å": 0}, "structure": {"cell": {"a": 7.92, "c": 13.712}, "sites": [["K", "4a", 0, 0, 0.25], ["Sn", "8h", 0.1723, 0.6723, 0], ["Cl", "4c", 0, 0, 0], ["Cl", "16l", 0.168, 0.668, 0.3626]], "relaxed_in": "r²SCAN+rVV10", "starting_structure": "a calculated one from the Materials Project"}, "ground_state": {"method": "r²SCAN+rVV10", "program": "dft", "energy_above_hull_meV_per_atom": 0, "magnetic_order": "none"}, "notes_on_the_results": {"notes": ["Without the coupling, neither edge is a threefold level that lies clear of the other bands, so no split-off energy is given."]}, "run_times": {"this_property": ["r²SCAN single point, 2 runs (16 atoms): 10 s (3×3×3 k-mesh) and 18 s (5×5×5 k-mesh) on 4 vCPUs (AMD EPYC).", "r²SCAN single point with band energies, 2 runs (16 atoms, 3×3×3 k-mesh): 6 s (bands at 32 k-points) and 11 s (bands at 42 k-points) on 16 vCPUs (AMD EPYC).", "r²SCAN+SOC single point with band energies (16 atoms, 3×3×3 k-mesh, with a search for the band edges over many further k-points): 12 s on 16 vCPUs (AMD EPYC).", "Together these used 9.6 vCPU-minutes."]}}